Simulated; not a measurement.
{"formula": "Zr5VFe4", "space_group": "P4/mmm", "property": "relaxed structure and formation energy", "method": {"name": "r²SCAN", "program": "dft", "known_error": "On magnetic metals in our tests, it missed measured formation enthalpies by 0.08 eV per atom and volumes by 2% on average. Its competing phases and elements may have used any of our builds. Put on one zero, their energies agreed within 0.13 meV per atom in nine of ten, but about one magnetic run in fifty ended in another state."}, "notes": ["A learned potential took the relaxation's first steps, and DFT finished it. No distortion of lower symmetry was looked for, except any that an order of spins or orbitals brings, so the crystal may be unstable against one.", "The hull is built from a list of measured and predicted phases of these elements, in the same method. Most of those were relaxed by a learned potential and then loosely by DFT, which in a few left the potential's cell as it was.", "In our tests the cohesive energies of 22 transition metals missed by 0.4 eV per atom on average, and a compound carries its elements' errors in proportion.", "The states at the Fermi level are averaged over about 0.1 eV.", "A label such as Zr1 counts that element's sites, in the structure's order.", "The formation energy is relative to ω-Zr (lower in r²SCAN than its usual form), bcc V and ferromagnetic bcc Fe.", "Our list of phases has no other structure of this formula, so none was compared.", "r²SCAN puts the magnetic metals Cr, Fe and Co too low in energy beside many of their compounds, so one that has been made can seem unstable, most of all where that element is among its competing phases. In our tests, the formation energies of CoSb, Co₂P, Zr₂Co, HfCo₂, FeGe, FeSi and Cr₃Si lay about 0.1 to 0.2 eV per atom above measured ones, but those of Pt's alloys with Cr or Fe (CrPt₃, FePt, FePt₃ and Fe₃Pt) lay about as far below.", "r²SCAN can give a metal moments that are too large, or that the real one lacks, and can choose the wrong order."], "values": {"formation_energy_eV_per_atom": -0.026, "energy_above_hull_meV_per_atom": 96, "cohesive_energy_eV_per_atom": 5.2, "band_gap_eV": 0.0, "states_at_fermi_level_per_eV_per_atom": 0.47, "unenhanced_sommerfeld_coefficient_mJ_per_K2_per_mol_of_atoms": 1.1, "density_g_per_cm3": 7.19, "volume_Å3_per_atom": 16.86, "magnetic_order": "ferrimagnetic", "kind_of_order_is_decided_in_this_method": true, "net_moment_μB_per_formula_unit": 0.01, "dimensions_of_bonding": 3, "is_polar": false, "nearest_neighbours_Å": {"Zr–Fe": 2.74, "Zr–V": 2.9}, "neighbours": {"Zr1": "8 Fe at 2.79 Å and 6 Zr (2 at 3.13 and 4 at 3.24 Å)", "Zr2": "8 Fe (4 at 2.76 and 4 at 2.80 Å) and 6 Zr (1 at 3.12, 1 at 3.13 and 4 at 3.24 Å)", "Zr3": "4 Fe at 2.74 Å, 4 V at 2.90 Å and 6 Zr (1 at 3.12, 4 at 3.24 and 1 at 3.56 Å)", "V": "8 Zr at 2.90 Å, 4 V at 3.24 Å and 2 Fe at 3.29 Å", "Fe1": "8 Zr (4 at 2.76 and 4 at 2.79 Å) and 6 Fe (1 at 3.15, 1 at 3.18 and 4 at 3.24 Å)", "Fe2": "8 Zr (4 at 2.74 and 4 at 2.80 Å), 5 Fe (1 at 3.15 and 4 at 3.24 Å) and 1 V at 3.29 Å"}, "lowest_mixture_of_other_formulas": [{"formula": "ZrFe2", "space_group": "Fd-3m", "share_of_atoms": 0.45, "formation_energy_eV_per_atom": -0.199, "structure_is_from": "the Materials Project"}, {"formula": "ZrVFe", "space_group": "Imma", "share_of_atoms": 0.3, "formation_energy_eV_per_atom": -0.107, "structure_is_from": "Alexandria"}, {"formula": "Zr", "share_of_atoms": 0.25}], "energy_above_that_mixture_meV_per_atom": 96}, "structure": {"cell": {"a": 3.238, "c": 16.078}, "sites": [["Zr", "1a", 0, 0, 0], ["Zr", "2g", 0, 0, 0.1948], ["Zr", "2g", 0, 0, 0.3892], ["V", "1d", 0.5, 0.5, 0.5], ["Fe", "2h", 0.5, 0.5, 0.099], ["Fe", "2h", 0.5, 0.5, 0.2952]], "relaxed_in": "r²SCAN", "before_relaxation": {"source": "a guess, made by putting other elements into a known structure and scaling its cell", "space_group": "P4/mmm", "cell": {"a": 3.156, "c": 16.257}, "sites": [["Zr", "1a", 0, 0, 0], ["Zr", "2g", 0, 0, 0.1946], ["Zr", "2g", 0, 0, 0.3885], ["V", "1d", 0.5, 0.5, 0.5], ["Fe", "2h", 0.5, 0.5, 0.0968], ["Fe", "2h", 0.5, 0.5, 0.2904]]}}, "run_times": {"relaxation_and_ground_state": ["The learned potential PET-OMat, first guess at the structure, which DFT may not use (10 atoms): 6 s on 4 vCPUs (AMD EPYC).", "r²SCAN single point, 4 runs (10 atoms, spin-polarised): from 34 s (50 k-points) to 52 s (200 k-points, light settings) on 4 vCPUs (AMD EPYC), summing to 2.9 min.", "r²SCAN relaxation, 6 runs (spin-polarised): from 21 s (10 atoms, 484 k-points, 4 steps) to 58 s (20 atoms, 128 k-points, 5 steps) on 16 vCPUs (AMD EPYC), summing to 3.6 min.", "r²SCAN single point, 22 runs (10 atoms): from 12 s (256 k-points, light settings) to 76 s (484 k-points, spin-polarised) on 4 vCPUs (AMD EPYC), summing to 11 min.", "r²SCAN single point, 27 runs (spin-polarised): from 15 s (20 atoms, 128 k-points, light settings) to 57 s (40 atoms, 64 k-points, light settings) on 16 vCPUs (AMD EPYC), summing to 10 min.", "r²SCAN single point with band energies (20 atoms, 256 k-points, bands at 91 k-points, spin-polarised): 57 s on 16 vCPUs (AMD EPYC).", "Together these used 4.9 vCPU-hours."]}}